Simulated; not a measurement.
{"formula": "Co3O4", "space_group": "Fd-3m", "property": "the elastic constants, and the bulk, shear and Young's moduli, in a hybrid", "method": {"name": "small strains in a hybrid, starting from the crystal as relaxed in HSEsol", "program": "dft", "run_in": "HSEsol", "as_run": ["The DFT code strained the relaxed crystal in HSEsol. Its stresses aren't corrected for its coarse k-mesh, since we make no such correction for a magnetic insulator."], "in_general": "The crystal is strained slightly along each independent direction, in the hybrid that relaxed it and its own magnetic order. Each cell's atoms are relaxed on a coarse k-mesh, and r²SCAN's change of stress on a fine one corrects for that, except in a magnetic or correlated insulator, or where a strain nearly closes r²SCAN's gap. The moduli are Hill's means at 0 K. The DFT code relaxes the crystal and each strained cell's atoms, and gives the stresses. Our own scripts combine them and fit the constants."}, "notes": ["The DFT code strained the relaxed crystal in HSEsol. Its stresses aren't corrected for its coarse k-mesh, since we make no such correction for a magnetic insulator."], "structure": {"origin_choice": 2, "cell": {"a": 7.978}, "sites": [["Co", "8a", 0.125, 0.125, 0.125], ["Co", "16d", 0.5, 0.5, 0.5], ["O", "32e", 0.2644, 0.2644, 0.2644]], "relaxed_in": "HSEsol", "starting_structure": "a measured one from the Crystallography Open Database"}, "values": {"bulk_modulus_in_GPa": 252, "shear_modulus_in_GPa": 99, "Young's_modulus_in_GPa": 263}, "notes_on_the_results": {"notes": ["Elastic constants in GPa (atoms relaxed under strains of about 1%, averaged over magnetic domains): C₁₁ = 348, C₁₂ = 204, C₄₄ = 124.", "A polycrystal, by Hill's mean: bulk modulus 252 GPa, shear modulus 99.3 GPa, Young's modulus 263 GPa, Poisson's ratio 0.33."]}, "run_times": {"this_calculation": ["HSEsol relaxation in a fixed cell for the elastic constants, 5 runs (28 atoms, 25 k-points, spin-polarised): from 1.8 min (1 step) to 21 min (6 steps) on 16 vCPUs, summing to 63 min."]}}